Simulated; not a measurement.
{"formula": "BiCuPdSe3", "space_group": "P2_12_12_1", "property": "point defect", "of": {"defect": "Pd vacancy"}, "method": {"name": "r²SCAN supercell at one k-point, searched from several starting structures in PBEsol, corrected for its size, and set against HSE06's band edges", "program": "VASP 6.6.1, with our DFT code for the band edges and the permittivity, and pydefect 0.10.1 for the correction"}, "notes": ["Charges from +2 to −2 were calculated, in a supercell of 48 atoms whose images lie 9.5 Å apart. There, at one mean-value k-point, away from Γ, VASP relaxed 29 defect structures with PBEsol, and then, with r²SCAN, the best at each charge that the defect held. A relaxation stops, often at its first step in the second functional, once it is predicted to gain under 4 meV more in the first or 8 meV in the second, and that gain is counted. One that runs out of steps may have up to 50 meV left. The size correction (after Kumagai and Oba) uses a static permittivity of 29 to 35 by axis, from our DFT code's perturbation theory with r²SCAN. That functional gives this crystal a direct gap of only 0.53 eV, so the permittivity is a rough one, from a coarse k-mesh that avoids the points of high symmetry.", "The remaining notes are on the crystal's structure and ground state.", "r²SCAN puts Cu's and Ag's filled d levels too high, so such a compound's gap is typically 0.6 to 1.1 eV too narrow, and can close."], "caution": "Some of these results are doubtful; see the notes after them.", "values": {"host_band_gap_eV": 1.0, "stable_charges": [2, 0, -2], "transition_levels": [{"charges": "+2/0", "above_valence_band_eV": 0.2, "below_conduction_band_eV": 0.81}, {"charges": "0/-2", "above_valence_band_eV": 0.45, "below_conduction_band_eV": 0.55}], "formation_energy_with_fermi_level_at_valence_band_top_eV": {"+2": 1.19, "+1": 1.81, "0": 1.58, "-1": 2.2, "-2": 2.48}, "formation_energy_with_fermi_level_in_mid_gap_eV": 1.47, "growth_for_these_energies": {"favours_the_defect": "most", "chemical_potentials_from_elements_at_0_K_eV": {"Pd": -0.66}, "in_equilibrium_with": ["solid Bi₂Se₃ from the Materials Project", "solid CuSe from our own calculations", "solid PdSe₂ from the Materials Project"]}, "opposite_growth": {"chemical_potentials_from_elements_at_0_K_eV": {"Pd": -0.29}, "in_equilibrium_with": ["solid PdSe from the Materials Project", "solid BiPdSe from the Materials Project", "solid PdCu₃ from the Materials Project"], "adds_to_formation_energy_eV": 0.36}, "capture_of_a_carrier": {"charge_before": 1, "captures": "hole", "zero_phonon_line_eV": 0.62, "relaxation_energy_eV": 0.11, "mean_phonon_energy_meV": 12, "huang_rhys_factor": 9.2, "classical_barrier_to_nonradiative_capture_eV": 0.61, "emission_peak_if_radiative_eV": 0.51, "emission_width_at_300_K_eV": 0.18}}, "structure": {"cell": {"a": 5.125, "b": 8.054, "c": 13.437}, "sites": [["Bi", "4a", 0.0879, 0.1216, 0.1326], ["Cu", "4a", 0.0301, 0.1147, 0.4393], ["Pd", "4a", 0.0068, 0.6342, 0.7503], ["Se", "4a", 0.2284, 0.1331, 0.9124], ["Se", "4a", 0.2331, 0.6331, 0.9142], ["Se", "4a", 0.2463, 0.3822, 0.7026]], "relaxed_in": "r²SCAN", "starting_structure": "a measured one from the Crystallography Open Database"}, "ground_state": {"method": "r²SCAN", "program": "our DFT code", "energy_above_hull_meV_per_atom": 0, "magnetic_order": "none"}, "notes_on_the_results": {"notes": ["Aligned by the mean electrostatic potential, HSE06's valence-band top lies 0.43 eV below r²SCAN's, and its conduction-band bottom 0.09 eV above r²SCAN's, whose gap is 0.48 eV with the supercell's settings. These values leave out spin–orbit coupling, which narrows the ground state's gap by 0.09 eV. Unless it is said below, a deep level stays put while those edges move, so its depth changes by that edge's shift.", "The level (+2/0) takes more than one electron at once (negative U), and there the charge +1 lies 0.43 eV higher. The level (0/−2) takes more than one electron at once (negative U), and there the charge −1 lies 0.17 eV higher.", "At a charge of −2, its 4 nearest Se (at first 2.46 to 2.50 Å away) move about 0.05 Å inwards. At a charge of 0, one Se atom nearby moves 1.4 Å towards the site, and then has 1 Se at 2.39 Å and 1 Bi at 2.84 Å. At a charge of +2, one Se atom nearby moves 2.7 Å, into the empty site, and then has 3 Se at 2.46 to 2.72 Å.", "At a charge of +1 the defect can capture a hole from the valence-band top, which frees 0.62 eV. The atoms then move, by 4.0 amu^½ Å in mass-weighted distance, and give 0.11 eV to phonons, so the emission peaks at 0.51 eV. Of that relaxation, 0.03 eV is the correction for the cell's size, mostly for the ions' polarisation beyond it. The motion and its forces are only those within the cell. By the forces that set off that motion, the phonons' mean energy is 12 meV, and so the Huang–Rhys factor is 9.2. That makes the band 0.08 eV wide at half its height in the cold, and 0.18 eV at 300 K. The two states' parabolas cross 0.61 eV up, which is the classical barrier to capture without light. Any error in HSE06's gap passes into these energies. This capture is at the level (+2/+1), 0.62 eV above the valence-band top and 0.38 eV below the conduction-band bottom. That isn't among the levels above, since the state at a charge of +1 misses being stable by 0.43 eV where it comes nearest. In that state, with one unpaired electron and 38% of the atoms' spin on one Bi, one Se atom nearby moves 2.6 Å, into the empty site, and then has 3 Se at 2.48 to 2.73 Å. Stiff modes rule the phonons' mean energy, so the Huang–Rhys factor is a lower bound. In our tests in GaN, this method's emission peaks were 0.15 to 0.9 eV too low.", "At a charge of 0 or above, the vacancy's holes can bond the anions around it in many ways. So further starting structures brought those anions together, or moved one towards the empty site. The most promising new structures, if any, were also relaxed in r²SCAN, and count where it finds them clearly lower. A still lower one isn't ruled out. That near the valence-band top, and at so high a charge, (+2/0) may not lie in the gap at all, given the error of the correction for the cell's size.", "The level (+2/0) lies inside r²SCAN's own valence band, and would leave the gap if it moved with that edge to HSE06's. At a charge of +2 it has in effect become Se on Pd's site beside a vacancy of Se. No barrier to that change was calculated, so a plain vacancy may persist, with other levels. Only the nearest neighbours are listed, so longer bonds may be left out.", "The remaining notes are on the crystal's structure and ground state.", "The ground state's band edges weren't searched for again with spin–orbit coupling, so its gap with that may be too wide."], "on_the_method": {"known_error": "This sort of defect wasn't checked systematically, but donors' levels deeper than 0.1 eV were 0.4 eV from measured ones on average, and anion vacancies' 0.6 eV; formation energies were 0.5 eV off for Schottky and Frenkel pairs, nearly all in halides, and a like calculation of neutral oxygen vacancies was 0.8 eV off."}}, "run_times": {"this_property": ["Our DFT code, HSE06 single point with band energies (24 atoms, 30 k-points, bands at 9 k-points): 12 min on 32 vCPUs (AMD EPYC).", "Our DFT code, r²SCAN single point with band energies (24 atoms, 54 k-points, bands at 4 k-points): 23 s on 16 vCPUs (AMD EPYC).", "Our DFT code, r²SCAN DFPT permittivity and Born charges with their ground state (24 atoms, 30 k-points): 36 min on 16 vCPUs (AMD EPYC).", "Our DFT code, r²SCAN DFPT Γ-point phonons with their ground state (24 atoms, 30 k-points): 6.2 h on 16 vCPUs (AMD EPYC).", "pydefect, finite-size charge corrections, 25 runs: 2 to 3 s each on 4 vCPUs (AMD EPYC), summing to 63 s.", "Its runs, timed or not, include those on the perfect crystal, and any on an element, but not those behind its hull of competing phases."]}}